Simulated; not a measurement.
{"formula": "CHF2KO4S2", "space_group": "P2_1/c", "property": "refractive index and optical absorption", "method": {"name": "r²SCAN+rVV10 by independent particles, moved to HSE06's gap, without excitons, local fields, phonons or spin–orbit coupling", "program": "dft", "known_error": "In our tests on 54 crystals with direct gaps over 1.2 eV, it missed the refractive index measured below the gap by 3% on average, while Abbe numbers were about a quarter too high, and absorption near the edge was often only half the measured."}, "notes": ["Local fields, which are strong in a molecule or a molecular ion, would lower the index most along its bonds, and can halve the birefringence, though they hardly changed a carbonate's.", "The onsets share the error of HSE06's gap. In our tests on 19 crystals other than halides to which it gave over 6 eV, HSE06 missed the measured gap, mostly an edge of absorption, by 0.65 eV on average, and was usually too narrow.", "The remaining notes are on the crystal's structure and ground state.", "The gap in r²SCAN+rVV10 is typically 20 to 30% too narrow, by our tests."], "caution": "The crystal's structure or ground state is in some doubt; see the notes after the results.", "structure": {"cell": {"a": 5.441, "b": 14.097, "c": 7.778, "beta": 95.03}, "sites": [["K", "4e", 0.2361, 0.2037, 0.356], ["H", "4e", 0.4331, 0.0989, 0.7619], ["C", "4e", 0.377, 0.6204, 0.7079], ["S", "4e", 0.1921, 0.5992, 0.8607], ["S", "4e", 0.2866, 0.6292, 0.4994], ["O", "4e", 0.0539, 0.1355, 0.6747], ["O", "4e", 0.0467, 0.6705, 0.4631], ["O", "4e", 0.3188, 0.6145, 0.028], ["O", "4e", 0.4901, 0.664, 0.4119], ["F", "4e", 0.1467, 0.0143, 0.3587], ["F", "4e", 0.2476, 0.5238, 0.4264]], "relaxed_in": "r²SCAN+rVV10", "starting_structure": "a measured one from the Crystallography Open Database"}, "values": {"refractive_index_at_long_wavelengths": 1.6, "electronic_permittivity": 2.54, "refractive_index_at_589_nm": 1.61, "refractive_index_at_589_nm_by_polarisation": {"along b": 1.54, "at 17° from a": 1.62, "at 12° from c": 1.67}, "birefringence_at_long_wavelengths": 0.125, "birefringence_at_589_nm": 0.138, "abbe_number": 55, "onset_of_direct_absorption_at_1_per_μm_eV": 6.71, "onset_above_band_gap_eV": 0.02, "onset_of_direct_absorption_at_10_per_μm_eV": 6.71, "direct_absorption_at_589_nm_per_μm": 0, "efficiency_of_an_ideal_solar_cell_0.5_μm_thick_by_direct_absorption_percent": 0.0}, "ground_state": {"method": "r²SCAN+rVV10", "program": "dft", "energy_above_hull_meV_per_atom": 287, "magnetic_order": "none"}, "notes_on_the_results": {"notes": ["Every transition is moved up by 1.03 eV, which makes the least direct gap 6.71 eV, as in HSE06. That is also its band gap, to within 0.02 eV.", "The transition across r²SCAN+rVV10's least direct gap, at Γ, is forbidden or nearly so: its Kane energy 2|p|²/m is under 0.01 eV. The first transition at that point whose mean Kane energy is 1 eV or more lies 0.04 eV higher. But absorption is strong just above that gap, so the transition across the least direct gap doesn't describe the edge.", "Some polarisation reaches 1 per μm at 6.71 eV, and at 7.61 eV all of them do, a spread of 0.91 eV. The first polarisation lies at 13° from c and the last at 26° from a, 46° apart.", "Up to 14 eV, the mean ε₂, smoothed by 0.1 eV, has peaks of 4.0 at 6.9 eV, 2.5 at 9.9 eV, 2.9 at 10.9 eV and 2.4 at 12.7 eV.", "The remaining notes are on the crystal's structure and ground state.", "Its volume ends 6% smaller than in the measured structure from which it began."]}, "run_times": {"this_property": ["HSE06 single point with band energies (44 atoms, 12 k-points, bands at 7 k-points): 43 s on 16 vCPUs (AMD EPYC).", "r²SCAN+rVV10 single point with independent-particle optics (44 atoms, 36 k-points, 18-point k-mesh for the optics, 265 bands, k·p interpolation between the k-points): 49 s on 16 vCPUs (AMD EPYC).", "r²SCAN+rVV10 single point with independent-particle optics (44 atoms, 36 k-points, 1 k-point for the optics, 89 empty bands): 38 s on 16 vCPUs (AMD EPYC).", "Together these used 35 vCPU-minutes."]}}